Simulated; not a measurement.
{"formula": "Li2Ag4P6O18·2H2O", "space_group": "P-1", "property": "effective masses", "method": {"name": "r²SCAN without spin–orbit coupling or phonons, as the bare bands' conductivity masses, averaged over each edge's carriers at 300 K", "program": "The DFT code and BoltzTraP2 26.3.1", "known_error": "We have no test on bands as narrow as its holes', whose masses depend strongly on the functional, and whose real carriers often hop as small polarons, while in our tests the electrons' masses of 12 semiconductors were 8% off HSE06's."}, "notes": ["A carrier's mass is the harmonic mean over directions.", "The distance to the next band is the least at one k-point, among the states within 0.1 eV of the edge.", "A density-of-states mass gives the effective density of states at 300 K, and can lie under the conductivity mass where a band isn't parabolic.", "Values are capped at 50 mₑ. A heavier mass is only rough, and the interpolation's noise can make it far too light.", "Coordinates of k are in the reciprocal axes of the conventional cell.", "The remaining notes are on the crystal's structure and ground state.", "r²SCAN puts Cu's and Ag's filled d levels too high, so such a compound's gap is typically 0.8 to 1.5 eV too narrow, and can close."], "values": {"electron_mass_mₑ": 0.6, "electron_masses_by_direction_mₑ": {"at 18° from [1−1−1]": 0.56, "at 21° from b": 0.58, "at 19° from [1−11]": 0.68}, "electron_density_of_states_mass_mₑ": 0.59, "effective_density_of_conduction_states_at_300_K_per_cm3": 1.1e+19, "conduction_bottom_at": "Γ", "distance_to_the_next_conduction_band_eV": 1.78, "hole_mass_mₑ": 14, "hole_masses_by_direction_mₑ": {"at 15° from c": 6.6, "at 20° from the normal to the ac plane": 16, "normal to the bc plane": "over 50"}, "hole_density_of_states_mass_mₑ": 11, "effective_density_of_valence_states_at_300_K_per_cm3": 9.4e+20, "valence_top_at": "zone-boundary point k = (0.5, 0.5, 0)", "distance_to_the_next_valence_band_eV": 0.14}, "structure": {"cell": {"a": 7.591, "b": 7.606, "c": 8.398, "alpha": 72.83, "beta": 74.16, "gamma": 71.95}, "sites": [["Li", "2i", 0.0925, 0.2916, 0.334], ["Ag", "2i", 0.3459, 0.5638, 0.4027], ["Ag", "2i", 0.419, 0.3012, 0.9851], ["H", "2i", 0.2259, 0.0144, 0.1746], ["H", "2i", 0.3783, 0.9953, 0.2673], ["P", "2i", 0.0999, 0.7131, 0.0938], ["P", "2i", 0.2607, 0.7581, 0.7319], ["P", "2i", 0.2635, 0.1731, 0.6726], ["O", "2i", 0.0969, 0.789, 0.8941], ["O", "2i", 0.1121, 0.1709, 0.8475], ["O", "2i", 0.1192, 0.505, 0.1467], ["O", "2i", 0.17, 0.7319, 0.6066], ["O", "2i", 0.1755, 0.2966, 0.5267], ["O", "2i", 0.237, 0.7899, 0.1356], ["O", "2i", 0.2749, 0.0919, 0.2183], ["O", "2i", 0.3196, 0.955, 0.6623], ["O", "2i", 0.43, 0.6105, 0.7867], ["O", "2i", 0.4351, 0.2085, 0.6994]], "relaxed_in": "r²SCAN", "starting_structure": "a calculated one from the Materials Project"}, "ground_state": {"method": "r²SCAN", "program": "dft", "energy_above_hull_meV_per_atom": 15, "magnetic_order": "none"}, "notes_on_the_results": {"notes": ["Holes, whose edge lies at the zone-boundary point k = (0.5, 0.5, 0): 6.61 mₑ at 15° from c, 16.4 at 20° from the normal to the ac plane and 440 normal to the bc plane, with a harmonic mean of 14.0. Their density-of-states mass, with all bands and valleys, is 11.2 mₑ. At the edge's own wavevector, the next band lies 0.27 eV lower. Among the states within 0.1 eV of the edge, that vertical distance falls to about 0.14 eV."]}, "run_times": {"this_property": ["r²SCAN single point with band energies, 5 runs (36 atoms, 3×3×3 k-mesh): from 20 s (bands at 74 k-points) to 66 s (bands at 320 k-points) on 16 vCPUs (AMD EPYC), summing to 3.5 min.", "BoltzTraP2, band interpolation and Boltzmann transport (36 atoms, 5 bands, 497 irreducible k-points): 6 s on 4 vCPUs (Intel Xeon).", "Together these used 56 vCPU-minutes."]}}